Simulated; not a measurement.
{"formula": "Y2NiGe", "space_group": "P2_1/m", "property": "plasma frequency and Fermi velocity", "method": {"name": "r²SCAN", "program": "The DFT code and BoltzTraP2 26.3.1", "known_error": "In our tests on 28 metals, its plasma frequencies missed the measured ones by 13% in the median and were mostly too high, most of all in the magnets Fe and FeSn, at 1.7 and 2.6 times the measured."}, "notes": ["BoltzTraP2 interpolated the bands from 13572 irreducible k-points. The sums over the Fermi surface are at 300 K, without spin–orbit coupling. The plasma frequency is Drude's, unscreened. All electrons are taken to have one mean free path λ, which isn't calculated. Correlations that make electrons heavier are left out."], "values": {"plasma_frequency_eV": 2.03, "rms_fermi_velocity_1e5_m_per_s": 3.78, "resistivity_times_mean_free_path_1e-16_ohm_m2": 48.0, "lowest_plasma_frequency_eV": 0.99, "highest_plasma_frequency_eV": 2.54, "resistivity_times_mean_free_path_along_best_axis_1e-16_ohm_m2": 31.8, "resistivity_times_mean_free_path_along_worst_axis_1e-16_ohm_m2": 154}, "structure": {"cell": {"a": 5.802, "b": 4.128, "c": 7.734, "beta": 110.16}, "sites": [["Y", "2e", 0.2219, 0.25, 0.4458], ["Y", "2e", 0.2241, 0.25, 0.9121], ["Ni", "2e", 0.6289, 0.25, 0.2829], ["Ge", "2e", 0.6603, 0.25, 0.791]], "relaxed_in": "r²SCAN", "starting_structure": "a calculated one from the Alexandria database"}, "ground_state": {"method": "r²SCAN", "program": "dft", "energy_above_hull_meV_per_atom": 35, "magnetic_order": "none"}, "notes_on_the_results": {"notes": ["The plasma frequency is 2.54 eV at 2° from c, 2.22 along b and 0.99 at 2° from the normal to the bc plane, with a root mean square of 2.03. On their own k-mesh, these sums have 0.24 states per eV and atom at the Fermi level.", "The resistivity times λ is 31.8 × 10⁻¹⁶ Ω m² at 3° from c, 40.8 along b and 154 at 3° from the normal to the bc plane, with a harmonic mean of 48.0."]}, "run_times": {"this_property": ["r²SCAN single point with band energies, 22 runs (8 atoms, 270 k-points): from 12 s (bands at 124 k-points) to 50 s (bands at 1,697 k-points) on 16 vCPUs (AMD EPYC), summing to 10 min.", "BoltzTraP2, band interpolation and Boltzmann transport, 4 runs (8 atoms): from 3 s (7 bands, 124 irreducible k-points) to 23 s (8 bands, 2,358 irreducible k-points) on 4 vCPUs (Intel Xeon), summing to 34 s.", "BoltzTraP2, band interpolation and Boltzmann transport, 2 runs (8 atoms, 8 bands): 1.7 min (6,468 irreducible k-points) and 8.4 min (13,572 irreducible k-points) on 32 vCPUs (AMD EPYC).", "Together these used 8.2 vCPU-hours."]}}